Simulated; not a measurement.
{"formula": "GdAg3Br6", "space_group": "C2", "property": "Mössbauer parameters", "of": {"nucleus": "155Gd"}, "method": {"name": "r²SCAN+rVV10", "program": "dft", "known_error": "In our tests its isomer shifts missed 17 measured ones by 0.02 mm/s on average, of a range of 0.7."}, "notes": ["The parameters are for atoms at rest. Velocities are for the γ ray of 86.5 keV. The coupling is eQVzz, for the ground level's tabulated quadrupole moment Q of +1270 mb (Stone, IAEA, INDC(NDS)-0833, 2021).", "The isomer shift is against a source in SmPd₃, from the density at the nucleus by a straight line that is fitted to the measured shifts of 17 sites. Thirteen of those sites are in closely related silicides, and none is in an oxide. In our tests on three metals, Vzz was 0.4 to 1.6 times the measured one.", "Spin–orbit coupling is left out, which can move the gradients at and beside Gd. In our tests it moved some heavy elements' by next to nothing, and Bi's in Bi₂Se₃ by over half.", "The gradients are those of the magnetic state, whose order, uneven filling of the orbitals or slight distortion can give a site a gradient or an asymmetry that the structure's symmetry forbids.", "The remaining notes are on the crystal's structure and ground state.", "The gap of a halide in r²SCAN+rVV10 is typically 25 to 35% too narrow, by our tests.", "r²SCAN+rVV10 can choose the wrong magnetic order, or give one to a crystal that really has none."], "caution": "The crystal's structure or ground state is in some doubt; see the notes after the results.", "values": {"sites": {"Gd": {"isomer_shift_mm_per_s": 0.52, "quadrupole_coupling_mm_per_s": 0.75, "Vzz_1e21_V_per_m2": 1.7, "asymmetry": 0.36, "Vzz_axis": "along b"}}}, "structure": {"cell": {"a": 7.015, "b": 12.089, "c": 6.99, "beta": 109.52}, "sites": [["Ag", "2a", 0, 0, 0], ["Ag", "2a", 0, 0.3425, 0], ["Ag", "2b", 0, 0.834, 0.5], ["Gd", "2a", 0, 0.6718, 0], ["Br", "4c", 0.248, 0.8361, 0.2562], ["Br", "4c", 0.248, 0.172, 0.2442], ["Br", "4c", 0.2482, 0.5079, 0.2527]], "relaxed_in": "r²SCAN+rVV10", "starting_structure": "a calculated one, made by putting other elements into a structure from the Materials Project or the Crystallography Open Database and relaxing it with the learned potential PET-OMat"}, "ground_state": {"method": "r²SCAN+rVV10", "program": "dft", "energy_above_hull_meV_per_atom": 24, "magnetic_order": "ferromagnetic", "kind_of_order_is_decided_in_this_method": false}, "notes_on_the_results": {"notes": ["No hyperfine field is given, since in our tests at Eu and Gd its contact part was 3 to 8 times the whole measured field.", "The remaining notes are on the crystal's structure and ground state.", "The magnetic order is undecided, since the lowest states are too close to rank with confidence."]}, "run_times": {"this_property": ["r²SCAN+rVV10 single point with electric field gradients (10 atoms, 160 k-points, spin-polarised): 82 s on 16 vCPUs (Intel Xeon)."]}}